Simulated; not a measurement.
{"formula": "BaZn(CN2)2", "space_group": "Pbca", "property": "orbital make-up of the electronic states", "method": {"name": "r²SCAN, with Löwdin's projections of the states", "program": "our DFT code", "known_error": "In our tests on 61 crystals, our DFT code and VASP agreed within 0.05 eV on a centre and 1 point on a share nine times in ten, but another choice of orbitals often changes a share by 10 to 60% of itself, and typically moves a centre by 0.1 eV, or by 0.3 for an early metal's d and 0.7 for a metal's p."}, "notes": ["Our DFT code projects the states on free atoms' orbitals, made orthogonal by Löwdin's method, and our own script averages over energy, so counts and shares are approximate.", "A shell's centre is the mean energy of the middle 80% of its filled states, over all its element's atoms, and its marks are the means around their 10% and 90% points. Its count includes its share of the bonds, so a formally empty shell has one too.", "What a shell has below the lowest energy that is counted, as in the 2s bands of N, O and F, is left out, so its count can be short.", "In our tests against measurement (in arXiv:1505.05245 and arXiv:2007.11150), r²SCAN put the d states of Zn and Cd 1.6 to 3.2 eV too high.", "Energies are from the valence-band top, and states are counted down to −12 eV, or −17 for Ba 5p and Zn 3d. A shell may have gaps between its marks, so its centre is a mean and needn't be a level. Weight in a distant band can pull a mark far out, and the centre too.", "The shares of the highest filled and the lowest empty state are means over any states that are degenerate with them. Those within 0.3 eV can differ, since a flatter band nearby can outweigh that state.", "The empty d shell of Ba is projected on for the shares, and not for the counts.", "The d shell of Ba is wide enough to take in part of the neighbours' states, so its weight in the filled states can be too high.", "These states are calculated without spin–orbit coupling, which would split Ba 5p.", "The remaining notes are on the crystal's structure and ground state.", "The gap in r²SCAN is typically 20 to 30% too narrow, by our tests."], "caution": "Some of these results are doubtful; see the notes after them.", "structure": {"cell": {"a": 6.882, "b": 11.915, "c": 11.934}, "sites": [["Ba", "8c", 0.0385, 0.1599, 0.1283], ["Zn", "8c", 0.2217, 0.5816, 0.8753], ["C", "8c", 0.0209, 0.1122, 0.4245], ["C", "8c", 0.0967, 0.6329, 0.6699], ["N", "8c", 0.0086, 0.5809, 0.5973], ["N", "8c", 0.0917, 0.6523, 0.0068], ["N", "8c", 0.132, 0.0763, 0.3519], ["N", "8c", 0.1861, 0.6841, 0.7428]], "relaxed_in": "r²SCAN", "starting_structure": "a measured one from the Crystallography Open Database"}, "values": {"filled_shells": {"Ba 5p": {"electrons_per_atom": 6.0, "centre_eV": -11.42, "lower_mark_eV": -11.5, "upper_mark_eV": -10.4}, "Zn 3d": {"electrons_per_atom": 9.9, "centre_eV": -5.22, "lower_mark_eV": -6.5, "upper_mark_eV": -3.4}, "C 2p": {"electrons_per_atom": 1.9, "centre_eV": -4.64, "lower_mark_eV": -6.1, "upper_mark_eV": -3.5}, "N 2p": {"electrons_per_atom": 4.2, "centre_eV": -3.18, "lower_mark_eV": -6.6, "upper_mark_eV": -0.3}}, "shares_within_0.3_eV_of_the_valence_band_top_percent": {"N 2p": 88, "Zn 3d": 6, "Ba 5d": 2, "the rest": 3}, "shares_within_0.3_eV_of_the_conduction_band_bottom_percent": {"Ba 5d": 34, "C 2p": 13, "N 2p": 7, "the rest": 46}, "shares_of_the_highest_filled_state_percent": {"N 2p": 91, "Zn 3d": 4, "Ba 5d": 1, "the rest": 3}, "shares_of_the_lowest_empty_state_percent": {"C 2p": 4, "Ba 5d": 4, "N 2p": 3, "the rest": 89}}, "ground_state": {"method": "r²SCAN", "program": "our DFT code", "energy_above_hull_meV_per_atom": 0, "magnetic_order": "none"}, "notes_on_the_results": {"notes": ["The highest energy at which Ba 5p holds most of the states is −11.30 eV, and the next band begins 3.85 eV above that.", "The rest of the states lies in shells that aren't named, such as most elements' outer s, or in no orbital, as between the atoms. At the conduction-band bottom it is so large that the named shells are a poor description. Most metals' empty p shells aren't projected on, so their neighbours' counts and shares take in part of that weight."]}, "run_times": {"this_property": ["Our DFT code, r²SCAN single point with density of states, 2 runs (64 atoms, 36 k-points, 200-point k-mesh for the density of states): 3.4 to 3.5 min each on 16 vCPUs (AMD EPYC).", "Of these, the runs added for the analysis of the shells (methods run: r²SCAN) used 54 vCPU-minutes.", "Of these, the runs added for the analysis of the band edges (methods run: r²SCAN) used 55 vCPU-minutes.", "A calculation may also rest on runs that weren't added for it."]}}